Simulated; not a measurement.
{"formula": "AlAsO4", "space_group": "P3_121", "property": "point defect", "of": {"defect": "O vacancy", "site": ["O", "6c", 0.1087, 0.7019, 0.2809]}, "method": {"name": "HSE06 supercell at one k-point, with the atoms held where r²SCAN left them after a search in PBEsol, and corrected for its size", "program": "VASP 6.6.1, with our DFT code for the band gap and the permittivities, and pydefect 0.10.1 for the correction", "known_error": "Seven anion vacancies' levels were 0.5 eV from measured ones on average."}, "notes": ["Only the nearest neighbours are listed, so longer bonds may be left out.", "The remaining notes are on the crystal's structure and ground state.", "The gap in r²SCAN is typically 20 to 30% too narrow, by our tests."], "caution": "Some of these results are doubtful; see the notes after them.", "structure": {"cell": {"a": 5.035, "c": 11.265}, "sites": [["Al", "3a", 0.4576, 0, "1/3"], ["As", "3b", 0.4557, 0, "5/6"], ["O", "6c", 0.1087, 0.7019, 0.2809], ["O", "6c", 0.1178, 0.7138, 0.7866]], "relaxed_in": "r²SCAN", "starting_structure": "a measured one from the Crystallography Open Database"}, "values": {"host_band_gap_eV": 6.28, "stable_charges": [2, 0], "further_charges_may_be_stable": true, "transition_levels": [{"charges": "+2/0", "above_valence_band_eV": 2.27, "below_conduction_band_eV": 4.01}]}, "ground_state": {"method": "r²SCAN", "program": "our DFT code", "energy_above_hull_meV_per_atom": 0, "magnetic_order": "none"}, "notes_on_the_results": {"notes": ["Charges from +2 to 0 were calculated, in a supercell of 72 atoms whose images lie 10.1 Å apart. There, at one k-point, VASP relaxed nine defect structures with PBEsol, and then, with r²SCAN, the best at each charge that the defect held. A relaxation stops, often at its first step in the second functional, once it is predicted to gain under 4 meV more in the first or 8 meV in the second, and that gain is counted. One that runs out of steps may have up to 50 meV left. The size correction (after Kumagai and Oba) uses a static permittivity of 4.9 to 5.0 by axis. Of two sites it is on the one that is lowest at a charge of +2, by 0.23 eV in PBEsol. Its other charges were started only there, and on another site its levels may differ.", "VASP then ran HSE06 on three of the defect's structures and on the perfect cell, with the atoms held. Those are the states that were stable in r²SCAN or might become so, and the hybrid hasn't tested any other charge. The valence-band top is the perfect cell's highest level, moved by r²SCAN's step from its k-point to the true top, and the gap of 6.3 eV is HSE06's by our DFT code.", "As the Fermi level rises through the gap, the defect's charge goes from +2 to 0. (+2/0) lies 2.27 eV above the valence-band top and 4.01 eV below the conduction-band bottom. It takes more than one electron at once (negative U), and there the charge +1 lies 0.34 eV higher. No negative state was found to be stable in the gap.", "Counting from the valence-band top, the study from r²SCAN's energies, in the same gap, has (+2/0) at 2.26 eV.", "At a charge of +2, one As atom nearby moves 1.4 Å away from the site, and then has 4 O at 1.65 to 1.91 Å. At a charge of 0, its nearest As (at first 1.68 Å away) moves about 0.4 Å inwards, and its nearest Al (at first 1.75 Å away) moves about 0.05 Å inwards.", "No run was made at a negative charge, since the search stops where PBEsol shows no level of the defect's own for more electrons, so such a state isn't ruled out.", "HSE06 often makes so wide a gap too narrow, by a few tenths of an eV or, in the widest, by over 2 eV, so levels may lie further from one edge or both than is given, and one just inside the true gap may be missed."]}, "run_times": {"this_property": ["Our DFT code, r²SCAN single point (18 atoms, 50 k-points): 6 s on 4 vCPUs (Intel Xeon).", "Our DFT code, HSE06 single point with band energies (18 atoms, 36 k-points, bands at 1 k-point): 31 s on 16 vCPUs (Intel Xeon).", "Our DFT code, r²SCAN single point with band energies (18 atoms, 72 k-points, bands at 4 k-points): 9 s on 4 vCPUs (Intel Xeon).", "Our DFT code, r²SCAN DFPT Γ-point phonons, permittivity and Born charges with their ground state (18 atoms, 50 k-points, 72-point k-mesh for the field's response in a reduced basis): 7.9 min on 16 vCPUs (Intel Xeon).", "pydefect, finite-size charge corrections, 9 runs: 2 to 4 s each on 4 vCPUs, summing to 24 s.", "Its runs, timed or not, include those on the perfect crystal, and the semilocal search for the defect's structures."]}}